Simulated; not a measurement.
{"material": "I4/mmm WSi₂(001) on Fm-3m GdSb(100)", "family": "joints between two conductors", "design": {"substrate": "GdSb", "film": "WSi2", "fit": 1}, "method": "One abrupt interface between two stoichiometric slabs in vacuum, at 0 K, with the film strained to the substrate. Indices are on the axes of each space group's standard setting. Each crystal was relaxed beforehand in r²SCAN+rVV10 in VASP. The learned potential PET-MAD ranked its faces and endings, and with D3 chose the arrangement, and but for magnetic metals and some other magnets set the film's thinning and inner displacements and each slab's far face, which DFT holds as they are. r²SCAN+rVV10 in our DFT code (PAW, 480 eV, dipole correction) relaxed up to 6 Å on each side of the interface, and the same atoms of each slab alone, for up to three pairs of endings. The values are those of the pair with the highest work of separation less the cost of its two cuts, which is the potential's less what the bare slabs gain in DFT.", "check_against_measurements": {"summary": "The works were compared with published values for 30 pairs. The 6 pairs of solid elements, whose values rest on estimated surface energies, were 0.27 J/m² off (root mean square), but the 24 of a metal on a carbide, nitride or boride, mostly measured as liquid drops and then raised by 28% (the median by which the solid metals' calculated surface energies exceed their liquids' measured surface tensions), were 1.3 J/m² too high on average, and their differences hardly beat predicting none (1.15 against 1.26 J/m²). The work functions of 41 faces, nearly all of elements, were 0.31 eV off, and 0.11 eV too low on average. Works between other compounds, and the distance, are unchecked. About a fifth of the library was added after this comparison: most of its magnets, ordered alloys and semimetals, every crystal of over 24 atoms, and those with Pr, Nd or a noble gas.", "properties": {"work of separation": {"bar": "missed, with an error in a change of 1.18 J/m², against a bar of 0.45 and 1.44 for predicting no change", "least_change_taken_as_resolved": "1.45 J/m²"}, "contact potential": {"bar": "missed, with an error in a change of 0.41 eV, against a bar of 0.30 and 0.82 for predicting no change", "least_change_taken_as_resolved": "0.45 eV"}}}, "known_limit": "Where our DFT code holds a lanthanide's 4f shell in the core, it uses pslibrary's PAW files with an added f projector. That projector was set by agreement with VASP, so a repeat in VASP isn't wholly independent.", "warnings": ["The 4f electrons of Gd are held in the core, as for a trivalent atom, by pslibrary's PAW files with an added f projector that was set by agreement with VASP.", "Nothing tests how far the two crystals would react in time, or whether this interface could be grown. Other faces, endings or oxygen contents can give very different values."], "caution": "Some of these results are doubtful; see the notes after them.", "substrate": {"formula": "GdSb", "space_group": "Fm-3m", "lattice_lengths_A": [6.228, 6.228, 6.228], "face": "(100)", "cells_in_the_ending": 1, "outer_planes_before_relaxing": "GdSb, GdSb at 3.1 Å", "on_the_relaxed_bare_face": "each element's outermost atom lies at a depth of 0.0 Å for Sb and 0.2 Å for Gd", "bare_work_function_eV": 4.09}, "film": {"formula": "WSi2", "space_group": "I4/mmm", "lattice_lengths_A": [3.204, 3.204, 7.795], "face": "(001)", "cells_in_the_ending": 1, "outer_planes_before_relaxing": "Si, W at 1.3 Å, Si at 2.6 Å", "on_the_relaxed_bare_face": "each element's outermost atom lies at a depth of 0.0 Å for Si and 1.4 Å for W", "note": "The lattice lengths are the unstrained crystal's, and the bare levels the strained film's.", "bare_work_function_eV": 4.7}, "fit": "2 cells of WSi₂(001) on 1 of GdSb(100), with [1-10] along [011], in 19.4 Å² and 26 atoms; the film is strained by −2.8% and −2.8% in the plane and +1.1% along its normal", "values": {"work_of_separation_J_per_m2": 2.09, "shortest_distance_across_A": 3.03, "contact_potential_eV": 0.6}, "standard_errors": {}, "definitions": {"work_of_separation_J_per_m2": "The energy to part the interface into two relaxed slabs, with the film still strained.", "shortest_distance_across_A": "The shortest distance between an atom of the substrate and one of the film.", "contact_potential_eV": "The film's work function less the substrate's, on the bare faces that join."}, "search": ["the learned potential PET-MAD, with D3's dispersion, relaxed 32 placings, and has a work of separation of 1.64 J/m² for this one", "GdSb ends, before relaxing and in one cell of its face, in GdSb, GdSb at 3.1 Å", "WSi₂ ends, before relaxing and in one cell of its face, in Si, W at 1.3 Å, Si at 2.6 Å", "the potential has no spin, and was given Y in place of Gd"], "other_endings": [], "bonding": "shortest distance across 3.03 Å (Si–Sb, the film's atom first); contacts within 1.17 times their covalent radii and 0.7 Å of both atoms' shortest: Si–Gd 20.6 per nm² at 3.06–3.07 Å, W–Gd 5.2 per nm² at 3.37 Å", "structure": {"cell_A": [[4.404, 0.0, 0.0], [0.0, 4.404, 0.0], [0.0, 0.0, 35.84]], "symbols": "Gd Sb Gd Sb Gd Sb Gd Sb Si W Si Si W Si Si W Si Si W Si Si W Si Si W Si", "substrate_atoms": 8, "positions_from_the_learned_potential_A": [[2.2, 2.21, 7.14], [4.4, 0.01, 6.9], [0.0, 0.01, 10.05], [2.2, 2.21, 10.13], [2.22, 2.19, 13.18], [0.02, 4.4, 13.15], [0.03, 4.39, 16.26], [2.23, 2.19, 16.27], [0.05, 2.19, 28.94], [0.05, 4.4, 27.59], [0.05, 2.19, 26.34], [0.05, 4.39, 25.02], [0.05, 2.19, 23.7], [0.05, 4.4, 22.39], [0.05, 2.19, 21.07], [0.05, 4.4, 19.66], [0.05, 2.19, 18.44], [2.25, 4.4, 28.94], [2.25, 2.19, 27.59], [2.25, 4.39, 26.34], [2.25, 2.19, 25.02], [2.25, 4.4, 23.7], [2.25, 2.19, 22.4], [2.25, 4.4, 21.07], [2.25, 2.19, 19.89], [2.25, 4.4, 18.44]], "relaxed_positions_A": [[2.2, 2.21, 7.14], [4.4, 0.01, 6.9], [0.0, 0.01, 10.05], [2.2, 2.21, 10.13], [2.21, 2.2, 13.21], [0.01, 4.41, 13.17], [0.02, 4.4, 16.28], [2.23, 2.2, 16.32], [0.04, 2.2, 29.04], [0.03, 4.4, 27.68], [0.03, 2.2, 26.43], [0.03, 4.4, 25.11], [0.03, 2.2, 23.8], [0.03, 4.4, 22.47], [0.03, 2.2, 21.13], [0.03, 4.4, 19.65], [0.04, 2.2, 18.42], [2.24, 4.4, 29.04], [2.23, 2.2, 27.68], [2.23, 4.4, 26.43], [2.23, 2.2, 25.11], [2.23, 4.4, 23.8], [2.23, 2.2, 22.45], [2.23, 4.4, 21.13], [2.23, 2.2, 19.96], [2.23, 4.4, 18.42]], "largest_force_eV_per_A": 0.055}, "notes_on_the_results": {"warnings": ["GdSb has few states at its Fermi level, which its faces, strain or doping can therefore move, and it's calculated without spin–orbit coupling."]}, "run_times": ["structure search with the learned potential PET-MAD and D3 (26 atoms): 84 s on 16 vCPUs (AMD EPYC).", "r²SCAN+rVV10 relaxation of a slab in our DFT code, 2 runs (8 to 26 atoms): 29 to 169 s each on 16 vCPUs (AMD EPYC).", "r²SCAN+rVV10 single point of a slab in our DFT code, 2 runs (8 to 26 atoms): 28 to 156 s each on 16 vCPUs (AMD EPYC).", "r²SCAN+rVV10 relaxation of a slab in our DFT code (18 atoms): 35 s on 16 vCPUs (AMD EPYC).", "r²SCAN+rVV10 single point of a slab in our DFT code (18 atoms): 42 s on 16 vCPUs (Intel Xeon)."]}